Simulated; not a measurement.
{"formula": "SbI3", "space_group": "R-3", "property": "relaxed structure and ground state", "method": {"name": "rVV10", "program": "VASP 6.6.1", "in_general": "The crystal is relaxed with density functional theory in VASP, a plane-wave PAW code, using rVV10, a nonlocal van der Waals functional, with spin. DFT starts from a learned potential's guess (PET-MAD or PET-OMat) where that lies near the starting structure, and from the starting structure too where the guess goes far. A few collinear magnetic orders are tried wherever a moment survives, and the relaxation keeps the starting symmetry unless such an order lowers it. All this is at 0 K, for perfectly ordered crystals, without zero-point energy, spin–orbit coupling or a Hubbard U. VASP gives the energies, forces and stresses, and our own optimiser moves the atoms and the cell, with the stress corrected for the finite cutoff.", "caveats": ["Spin–orbit coupling, which is left out, may narrow this gap. In our tests on 207 iodides, pooled over methods from PBE and r²SCAN to hybrids and G₀W₀, it took 0.2 eV off the gap in the median, and up to 0.5."]}, "structure": {"cell": {"a": 7.509, "c": 20.536}, "sites": [["Sb", "6c", 0, 0, 0.1679], ["I", "18f", 0.0004, 0.3359, 0.9213]], "relaxed_in": "rVV10", "starting_structure": "a measured one from the Crystallography Open Database", "before_relaxation": {"space_group": "R-3", "cell": {"a": 7.48, "c": 20.9}, "sites": [["Sb", "6c", 0, 0, 0.182], ["I", "18f", 0.002, 0.3415, 0.9195]]}}, "values": {"volume_Å3_per_atom": 41.78, "density_g_per_cm3": 4.99, "formation_energy_eV_per_atom": -0.327, "band_gap_eV": 1.85, "least_direct_gap_eV": 1.85, "magnetic_order": "none"}, "measured": ["Measured at an unlisted temperature: a = 7.480 Å and c = 20.900 Å (Zeitschrift für Kristallographie 123, 67, 1966; COD 8104286). The relaxed volume is 1.0% smaller. In the measured cell, the relaxed fractional coordinates put every atom within 0.30 Å of its measured place."], "notes_on_the_results": {"notes": ["Relaxed SbI₃: space group R-3, 8 atoms in the primitive cell, 41.78 Å³ per atom, 4.99 g/cm³", "Neighbours: Sb has 6 I (3 at 3.06 and 3 at 3.12 Å) [SbI₆ octahedron]. I has 2 Sb at 3.06 and 3.12 Å (89° apart).", "The strongest bonds, judged by their lengths, form layers, and the shortest contact between those is I–I at 4.07 Å.", "DFT ends in this structure both from the starting structure and from a learned potential's guess.", "Formation energy: −0.327 eV per atom, from rhombohedral Sb (space group R-3m) and solid I₂ (space group Cmce).", "Magnetism: no moments survive from a start with parallel spins.", "Band gap (rVV10): 1.85 eV, direct, at a point near k = (0, 0, 1). The valence bands are as high at a point near k = (0.07, 0.1, 0.77), to within 0.01 eV. Spin–orbit coupling, which is left out, may narrow this gap. In our tests on 207 iodides, pooled over methods from PBE and r²SCAN to hybrids and G₀W₀, it took 0.2 eV off the gap in the median, and up to 0.5. Here k is in the reciprocal axes of the conventional cell."]}, "run_times": {"this_calculation": ["VASP, rVV10 single point, 2 runs (8 atoms, 16 k-points, spin-polarised, light settings): 14 to 25 s each on 16 vCPUs (AMD EPYC).", "The learned potential PET-OMat, finite-difference Hessian to precondition DFT's relaxation, 3 runs (8 atoms): 13 s each on 4 vCPUs (AMD EPYC), summing to 39 s.", "VASP, rVV10 relaxation, 3 runs (8 atoms): from 73 s (4×4×4 k-mesh, 3 steps) to 5.0 min (16 k-points, 7 steps) on 16 vCPUs (AMD EPYC), summing to 7.9 min.", "VASP, rVV10 single point with band energies (8 atoms, 3×3×3 k-mesh, bands at 112 k-points): 2.5 min on 16 vCPUs (Intel Xeon).", "Together these used 3.0 vCPU-hours."]}}